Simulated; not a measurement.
{"formula": "Fe2Ge", "space_group": "P-3m1", "property": "band gap", "method": {"name": "HSE06, without phonons or spin–orbit coupling", "program": "dft", "known_error": "In our tests HSE06 closed several narrow gaps, of up to 0.3 eV, and an optical one of 0.75 eV. A zero can also be false where the real crystal has a lower symmetry."}, "notes": ["The remaining notes are on the crystal's structure and ground state.", "r²SCAN puts the magnetic metals Cr, Fe and Co too low in energy beside many of their compounds, so one that has been made can seem unstable, most of all where that element is among its competing phases.", "r²SCAN can give a metal moments that are too large, or that the real one lacks, and can choose the wrong order."], "caution": "The crystal's structure or ground state is in some doubt; see the notes after the results.", "values": {"band_gap_eV": 0.0}, "structure": {"cell": {"a": 4.109, "c": 5.051}, "sites": [["Fe", "1a", 0, 0, 0], ["Fe", "1b", 0, 0, 0.5], ["Fe", "2d", "1/3", "2/3", 0.2033], ["Ge", "2d", "1/3", "2/3", 0.7131]], "relaxed_in": "r²SCAN", "starting_structure": "a calculated one from the Alexandria database"}, "ground_state": {"method": "r²SCAN", "program": "dft", "energy_above_hull_meV_per_atom": 107, "band_gap_eV": 0.0, "magnetic_order": "ferromagnetic"}, "notes_on_the_results": {"notes": ["Neither spin has a gap at the Fermi level in HSE06.", "The remaining notes are on the crystal's structure and ground state.", "Another structure of this formula, one built by analogy with a form of Ni₂Ge, in space group Pnma, lies 25 meV per atom below the crystal."]}, "run_times": {"this_property": ["HSE06 single point with band energies (6 atoms, 243 k-points, bands at 10 k-points, spin-polarised): 5.9 min on 16 vCPUs (AMD EPYC).", "HSE06 single point, with its SCF unconverged, 2 runs (6 atoms, 243 k-points, spin-polarised): 33 to 40 s each on 16 vCPUs (AMD EPYC).", "Together these used 1.9 vCPU-hours."]}}